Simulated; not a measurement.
{"formula": "Bi3InSe6", "space_group": "R3m", "property": "lattice thermal conductivity", "of": {"temperature_K": 600}, "method": {"name": "the phonons' Boltzmann equation with three-phonon, four-phonon and isotope scattering, and wave-like tunnelling between branches, on forces from r²SCAN+rVV10", "program": "The DFT code, phono3py 4.13 and FourPhonon 1.3, with our own scripts for the force constants", "known_error": "In our tests near 300 K, some in PBEsol, crystals that were too anharmonic for this method or had imaginary modes came out at 0.3 to 4 times the measured value."}, "notes": ["The crystal is taken as perfectly ordered, and any mixing of its elements on one kind of site, as in a solid solution, would usually lower the conductivity, and greatly if their masses differ widely.", "An element's sites are numbered in the order in which the structure lists them.", "Wavevectors q are in the reciprocal axes of the conventional cell.", "The vibrations are calculated without spin–orbit coupling, which can shift them with such heavy atoms.", "The remaining notes are on the crystal's structure and ground state.", "The ground state's two gaps alone don't show whether spin–orbit coupling has inverted the bands.", "Without spin–orbit coupling, the gap in r²SCAN+rVV10 of a compound of Pb, Bi or Po can be far wider than the real one, as it is in PbTe and Bi₂Te₃.", "With spin–orbit coupling a gap in r²SCAN+rVV10 is usually too narrow, unless the bands are inverted, so it needn't be nearer the real one than the gap without."], "caution": "Some of these results are doubtful; see the notes after them.", "values": {"conductivity_W_per_m_K": null}, "structure": {"cell": {"a": 4.096, "c": 58.049}, "sites": [["Bi", "3a", 0, 0, 0], ["Bi", "3a", 0, 0, 0.1028], ["Bi", "3a", 0, 0, 0.5035], ["In", "3a", 0, 0, 0.6023], ["Se", "3a", 0, 0, 0.1972], ["Se", "3a", 0, 0, 0.2994], ["Se", "3a", 0, 0, 0.4089], ["Se", "3a", 0, 0, 0.6936], ["Se", "3a", 0, 0, 0.803], ["Se", "3a", 0, 0, 0.9136]], "relaxed_in": "r²SCAN+rVV10", "starting_structure": "a calculated one from the Materials Project"}, "ground_state": {"method": "r²SCAN+rVV10", "program": "dft", "energy_above_hull_meV_per_atom": 4, "magnetic_order": "none"}, "notes_on_the_results": {"notes": ["The conductivity isn't settled, since at 600 K the calculated widths of its phonons are on average 12.4% of their frequencies, and we trust this perturbation theory only up to 8%. The fitted force constants give no imaginary phonon.", "Much of the heat would pass by tunnelling between modes, which this method overestimates in a crystal of weakly bound layers, chains or molecules. The solution itself came to 0.58 W/(m K), as a mean over directions. That and the figures below may be far off, and count as no values. In our tests, crystals that were too anharmonic mostly came out at 0.4 to 0.9 times their measured conductivities, but CuI at 4 times. The force constants were fitted to the forces in 142 randomly displaced supercells, with Born charges found by perturbation theory with r²SCAN.", "By direction, the solution came to 0.73 W/(m K) in the plane of a and b, and 0.30 along c. The lowest isn't settled, since much of it is tunnelling between modes, which this method overestimates across weakly bound layers or chains.", "The heat capacity is 1.46 MJ/(m³ K). In displacements as large as classical thermal motion's, the cubic forces are 29% of the harmonic ones. The strongest bonds set that figure, which says little of a loosely held atom. Over all the modes, most of which carry little heat, the phonons' widths are on average 12.4% of their frequencies. Four-phonon collisions make 18% of the scattering of those that carry the heat.", "Half of the heat is carried by phonons below 28 cm⁻¹, and nine tenths below 94, in a spectrum that reaches 193. Half is carried by free paths of over 7.3 nm, in modes that hold 0.90% of the heat capacity. Half is carried by phonons that are faster than 1.4 km/s, and half by those that live longer than 4.9 ps. These medians follow whichever modes still carry the heat, so more scattering can raise them.", "By frequency, in steps of 20 cm⁻¹ from zero, the shares of the heat are 28, 43, 12, 6, 3, 4 and 1%, with 5% above 140. By branch, counted from the lowest at each wavevector, the first 6 carry 21, 8, 16, 4, 22 and 7%, and the other 24 together 22%.", "These are the 8 modes with the largest shares of the heat on this mesh of 1,089 wavevectors, each with its number of equivalent wavevectors, its frequency, speed and lifetime, and their joint share: branch 3 at q = (0, 0, 1/3), ×2, 4 cm⁻¹, 2.2 km/s, 400 ps, 4.5%; branch 5 at q = (0, 1/11, 1/3), ×6, 27 cm⁻¹, 2.7 km/s, 9.4 ps, 3.3%; branch 5 at q = (1/11, 0, 0), ×6, 27 cm⁻¹, 2.6 km/s, 8.6 ps, 3.0%; branch 5 at q = (0, 1/11, 2/3), ×6, 27 cm⁻¹, 2.7 km/s, 10 ps, 3.0%; branch 5 at q = (0, 1/11, 1), ×6, 27 cm⁻¹, 2.5 km/s, 11 ps, 2.3%; branch 1 at q = (1/11, 0, 1/3), ×6, 12 cm⁻¹, 1.6 km/s, 19 ps, 2.2%; branch 1 at q = (1/11, 0, 2/3), ×6, 12 cm⁻¹, 1.4 km/s, 26 ps, 2.1%; branch 5 at q = (1/11, 0, 1/3), ×6, 28 cm⁻¹, 2.5 km/s, 6.7 ps, 2.0%. The modes nearest Γ also stand for the longer waves that the mesh misses, so their shares, and those of the lowest frequencies, depend on the mesh. The four-phonon rates are sampled at random, so the lifetime and share of a mode that is scattered mostly that way can be far off.", "It would be 17% higher without four-phonon scattering, the same with one isotope of each element, and 1% lower by relaxation times, which treat every collision as resisting the flow. Tunnelling between modes gives 36% of it, or 0.21 W/(m K), which is left out of the shares of the heat above. In grains of 100 nm, whose walls scatter every phonon, it is 0.53 W/(m K), or 91% as much. Of the heat in those grains, tunnelling aside, half is carried below 29 cm⁻¹ and nine tenths below 104, and the lowest three branches carry 42%. Tunnelling isn't calculated again for the mean values without four-phonon scattering, with one isotope of each element and in grains, but is held at 0.21 W/(m K).", "By the fitted force constants, the lowest optical mode at Γ is 16 cm⁻¹, moving the atoms mostly perpendicular to c, with 56% of its kinetic energy on Bi (24% on Bi1 and 17% on Bi3), 33% on Se and 10% on In; and the lowest mode of the waves that double the cell, at q = (0, 0, 3/2), is 10 cm⁻¹, moving the atoms mostly perpendicular to c, with 65% of its kinetic energy on Bi (30% on Bi2 and 29% on Bi3) and 35% on Se (10% on Se3). Under 40 cm⁻¹ the fit can be off by tens of cm⁻¹, and can hide a weak instability.", "At 600 K its phonons are strongly damped. Heat then also shifts their frequencies, which is left out, and can change the value by a third or more.", "A separate calculation of its harmonic spectrum, by frozen waves, found no imaginary mode at its own wavevectors."]}, "run_times": {"this_property": ["Drawing of randomly displaced supercells: 3 s on 4 vCPUs (AMD EPYC).", "r²SCAN+rVV10 single point, 146 runs: from 10 s (30 atoms, 9 k-points) to 71 s (50 atoms, 24 k-points) on 16 vCPUs (AMD EPYC), summing to 40 min.", "r²SCAN DFPT permittivity and Born charges with their ground state (10 atoms, 169 k-points, further k-points of its own for the field's response): 1.9 min on 16 vCPUs (AMD EPYC).", "phono3py and FourPhonon, phonon Boltzmann transport with three-phonon scattering and randomly sampled four-phonon processes, after a fit of force constants to given forces (10 atoms, 1,089 three-phonon q-points): 5.5 min on 16 vCPUs (AMD EPYC).", "Together these used 13 vCPU-hours."]}}